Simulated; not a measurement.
{"material": "amorphous Sb₆₀S₄₀", "nominal_atomic_percent": {"S": 40.0, "Sb": 60.0}, "how_its_cells_were_made": "A learned potential (a NEP) cooled 6 melts of about 100 atoms (starting temperature 1200 K) at 0.7 K/ps, under 0.3 GPa, and another, PET-MAD, annealed them. VASP, in r²SCAN+rVV10 without spin, then relaxed each glass's atoms and volume at 0 K. The melts were cooled under a load, which was chosen to bring six trial glasses near their measured densities. So fast a quench leaves more disorder than a real glass has, and the composition may really crystallise or unmix.", "cell": "Number 4 of 6. One cell's values scatter about the glass's.", "atoms_in_the_cell": {"S": 40, "Sb": 60}, "structure": {"method": "A learned potential's quench, last relaxed in r²SCAN+rVV10 by our DFT code.", "cubic_cell_side_angstrom": 14.245, "positions_angstrom": {"S": [[2.85, 5.27, 9.09], [5.68, 9.68, 0.68], [10.21, 6.37, 0.46], [13.72, 9.31, 13.06], [6.48, 8.96, 5.94], [6.71, 12.29, 12.78], [0.71, 2.33, 4.3], [0.43, 7.94, 9.75], [2.86, 3.36, 12.21], [5.11, 11.21, 9.66], [6.87, 6.52, 1.06], [1.36, 7.24, 3.96], [0.66, 4.34, 1.41], [7.28, 7.5, 9.26], [10.88, 14.0, 9.76], [0.52, 0.9, 9.99], [8.19, 9.0, 12.41], [10.83, 14.18, 3.79], [12.55, 1.5, 6.7], [1.19, 12.75, 2.99], [3.58, 12.75, 0.35], [10.6, 4.23, 7.19], [3.17, 9.87, 6.04], [8.24, 3.73, 9.76], [13.69, 4.48, 10.1], [8.3, 11.2, 2.97], [13.28, 0.95, 1.29], [13.49, 8.69, 6.9], [10.38, 6.54, 10.87], [9.06, 7.85, 3.6], [8.34, 11.88, 7.54], [0.09, 5.35, 6.79], [11.64, 9.47, 1.76], [3.23, 6.99, 1.2], [4.92, 11.84, 3.68], [6.22, 3.16, 2.46], [3.57, 7.96, 11.32], [10.01, 7.92, 6.91], [11.85, 12.1, 6.58], [5.18, 6.04, 4.16]], "Sb": [[11.48, 9.93, 9.73], [12.98, 6.6, 8.57], [5.86, 8.33, 3.62], [2.57, 5.32, 2.87], [8.4, 1.84, 8.17], [11.85, 8.16, 5.19], [12.04, 3.47, 5.28], [2.39, 13.89, 6.6], [11.69, 11.03, 4.24], [11.27, 9.47, 12.57], [9.05, 5.74, 6.05], [5.9, 10.0, 12.49], [12.2, 7.03, 1.83], [5.97, 1.68, 12.88], [7.13, 0.83, 2.11], [4.46, 3.22, 0.56], [1.78, 7.33, 6.43], [1.48, 11.27, 11.1], [7.03, 5.3, 8.18], [2.47, 10.64, 13.93], [10.55, 14.11, 6.23], [0.3, 10.63, 3.97], [8.95, 13.05, 11.37], [7.99, 6.71, 11.47], [1.2, 1.99, 1.9], [11.73, 2.83, 1.17], [14.21, 0.07, 5.0], [9.06, 9.34, 1.61], [8.65, 10.65, 9.73], [4.43, 6.01, 6.54], [3.32, 9.86, 3.51], [5.87, 12.31, 7.52], [13.27, 12.81, 12.53], [13.83, 6.91, 13.71], [4.29, 3.14, 6.19], [11.31, 1.91, 11.04], [11.29, 5.22, 12.77], [8.3, 4.63, 1.72], [6.73, 0.1, 4.88], [1.04, 3.63, 8.49], [0.08, 11.37, 1.05], [10.67, 12.14, 13.52], [3.05, 0.84, 12.93], [2.64, 13.83, 10.34], [7.1, 2.82, 5.75], [8.48, 3.68, 13.26], [3.16, 9.61, 9.39], [1.25, 11.24, 6.88], [4.92, 5.98, 13.94], [5.92, 12.17, 1.14], [5.07, 3.75, 11.05], [12.98, 12.39, 9.7], [9.99, 2.24, 3.47], [3.92, 14.11, 4.09], [13.86, 1.38, 12.27], [10.02, 1.32, 13.66], [8.68, 9.8, 5.26], [1.74, 6.31, 11.08], [4.16, 2.07, 8.89], [6.3, 0.27, 9.34]]}}, "density": {"method": "The volume that VASP's r²SCAN+rVV10 gave after the learned potential's quench.", "known_error": "It was about 4% under the measured density in 32 chalcogenide glasses and films.", "g_per_cm3": 4.93}, "thermal_conductivity": {"method": "Calculated by the harmonic theory of Allen and Feldman, in r²SCAN+rVV10 without spin, by our plane-wave PAW DFT code. That relaxed the cell's atoms again at its volume, to 0.003 eV/Å, and found its force constants by perturbation theory, at 300 eV and Γ. They were interpolated to 4×4×4 wavevectors. The long-ranged forces of the Born charges are left out in this cell, and the levels there are smeared by 0.05 eV. A mode's diffusivity sums its couplings to the others by the heat flux, and we gave that sum's delta function a Gaussian's standard deviation of 0.41 meV, which is four spacings of the lower half of the modes. The modes have Bose–Einstein statistics, and the structure is frozen at every temperature. Anharmonicity, the long free paths of sound waves, any electrons' heat and a film's interfaces are left out.", "known_error": "It usually reads low, and it failed its check on changes. For about 35 chalcogenide glasses and films at room temperature, it gave a median of about 0.75 of the measured value, and 0.6 to 1.15 for eight in ten. Most bulk selenides read about 0.7, as did Ge₂Sb₂Te₅, the best-measured film, while one laboratory's films and two Te-rich glasses mostly read high. It followed the changes among bulk Ge–Ga–Se glasses, but among like tellurides it did worse than assuming none. Other temperatures are unchecked, and many such glasses soften or crystallise below 600 K.", "cautions": ["Some of these results are doubtful; see the notes after them."], "at_300_k_w_per_m_k": 0.174, "along_x_y_and_z_at_300_k_w_per_m_k": [0.194, 0.174, 0.153], "by_temperature_w_per_m_k": {"100 K": 0.154, "150 K": 0.165, "200 K": 0.17, "250 K": 0.172, "300 K": 0.174, "400 K": 0.175, "500 K": 0.176, "600 K": 0.176}, "notes_on_the_results": {"cautions": ["In this cell, some interpolated modes away from Γ are imaginary, and are left out.", "Its response to a field was very uneven, or off by over 10% by the program's estimate, so it was run again without the field."]}}, "run_times": ["r²SCAN+rVV10 relaxation, perturbation theory with a field and Allen–Feldman sums in our DFT code (100 atoms): 694 s on 16 vCPUs (AMD EPYC).", "r²SCAN+rVV10 relaxation, perturbation theory and Allen–Feldman sums in our DFT code (100 atoms): 786 s on 16 vCPUs (AMD EPYC)."]}